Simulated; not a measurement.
{"formula": "V4Mn5Si", "space_group": "P4/mmm", "property": "electric field gradients and quadrupole couplings", "method": {"name": "r²SCAN", "program": "dft", "known_error": "In our tests on 74 crystals, none a known magnet or with a U, 83 quadrupole couplings lay typically 10% from the measured ones, but small ones can be far off, and in four salts with nearly degenerate d orbitals Fe's Mössbauer splittings were mostly 1.6 to 3 times too large."}, "notes": ["The gradients are for atoms at rest. Vzz is the tensor's principal value of largest size. A coupling is the size of eQVzz/h, for the isotope's tabulated quadrupole moment Q (Stone, IAEA, INDC(NDS)-0833, 2021). A site's number counts its element's sites in the structure's order.", "The gradients are those of the magnetic state, whose order, uneven filling of the orbitals or slight distortion can give a site a gradient or an asymmetry that the structure's symmetry forbids. Where it makes a site's atoms differ, the largest is given. An NQR line leaves out the hyperfine field of that order, which would split it.", "The remaining notes are on the crystal's structure and ground state.", "r²SCAN can give a metal moments that are too large, or that the real one lacks, and can choose the wrong order.", "r²SCAN's large moments on V made several metals' volumes over 5% too large in our tests."], "caution": "Some of these results are doubtful; see the notes after them.", "values": {"sites": {"V1": {"Vzz_1e21_V_per_m2": 0.29, "asymmetry": 0.0, "Vzz_axis": "along c", "isotope": "51V", "quadrupole_coupling_size_MHz": 0.363, "highest_NQR_line_MHz": 0.078}, "V2": {"Vzz_1e21_V_per_m2": 1.25, "asymmetry": 0.0, "Vzz_axis": "along c (towards a neighbouring Si)", "isotope": "51V", "quadrupole_coupling_size_MHz": 1.58, "highest_NQR_line_MHz": 0.338}, "Mn1": {"Vzz_1e21_V_per_m2": -0.98, "asymmetry": 0.0, "isotope": "55Mn", "quadrupole_coupling_size_MHz": 7.79, "highest_NQR_line_MHz": 2.34}, "Mn2": {"Vzz_1e21_V_per_m2": -1.03, "asymmetry": 0.0, "isotope": "55Mn", "quadrupole_coupling_size_MHz": 8.24, "highest_NQR_line_MHz": 2.47}, "Mn3": {"Vzz_1e21_V_per_m2": -4.08, "asymmetry": 0.0, "isotope": "55Mn", "quadrupole_coupling_size_MHz": 32.5, "highest_NQR_line_MHz": 9.76}, "Si": {"Vzz_1e21_V_per_m2": -2.2, "asymmetry": 0.0}}}, "structure": {"cell": {"a": 3.032, "c": 14.235}, "sites": [["V", "2g", 0, 0, 0.1043], ["V", "2g", 0, 0, 0.3122], ["Mn", "1c", 0.5, 0.5, 0], ["Mn", "2h", 0.5, 0.5, 0.2056], ["Mn", "2h", 0.5, 0.5, 0.4085], ["Si", "1b", 0, 0, 0.5]], "relaxed_in": "r²SCAN", "starting_structure": "a calculated one from the Alexandria database"}, "ground_state": {"method": "r²SCAN", "program": "dft", "energy_above_hull_meV_per_atom": 58, "magnetic_order": "ferrimagnetic"}, "notes_on_the_results": {"notes": ["By Löwdin's projections, V1's d orbitals hold 3.93 electrons, and dxy + dx²−y² − (dxz + dyz)/2 − dz² is −0.01, with z along the axis of Vzz; V2's d orbitals hold 3.94 electrons, and dxy + dx²−y² − (dxz + dyz)/2 − dz² is +0.04, with z along the axis of Vzz. These counts move charge from anions to cations, so they compare only between sites with like neighbours, and to about 0.03 electron. A positive imbalance makes Vzz more positive, but uneven p orbitals, which aren't counted, often outweigh it.", "At Mn1, Mn2, Mn3 and Si, a coarser mesh of k-points may change the gradient by up to a quarter, or by 0.04 × 10²¹ V/m² where it is small."]}, "run_times": {"this_property": ["r²SCAN single point with electric field gradients, 2 runs (10 atoms, spin-polarised): 55 s (1,350 k-points) and 67 s (2,888 k-points) on 16 vCPUs (AMD EPYC).", "r²SCAN single point (10 atoms, 676 k-points, spin-polarised): 1.7 min on 4 vCPUs (AMD EPYC).", "Together these used 39 vCPU-minutes."]}}